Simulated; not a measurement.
{"formula": "Sc4N2S3", "space_group": "C2/m", "property": "lattice thermal conductivity", "of": {"temperature_K": 300}, "method": {"name": "the phonons' Boltzmann equation with three-phonon, four-phonon and isotope scattering, and wave-like tunnelling between branches, on forces from r²SCAN", "program": "The DFT code, phono3py 4.13 and FourPhonon 1.3, with our own scripts for the force constants", "known_error": "In our test of r²SCAN near 300 K on 44 crystals that are bonded in three dimensions, it lay typically 13% above single crystals' measured values and 50% above polycrystals', and one in ten was off by a factor of 2."}, "notes": ["The crystal is taken as perfectly ordered, and any mixing of its elements on one kind of site, as in a solid solution, would usually lower the conductivity, and greatly if their masses differ widely.", "The conductivity is a mean over directions, for the perfect lattice as it is at 0 K, whether or not that survives to this temperature.", "The force constants were fitted to the forces in 158 randomly displaced supercells, with Born charges found by perturbation theory with r²SCAN.", "The strongest bonds set the cubic forces' share, which says little of a loosely held atom.", "The carriers' medians are weighted by the heat that each mode carries, and that of the free path needn't be the product of the other two. These medians follow whichever modes still carry the heat, so more scattering can raise them.", "The carriers' speed along a direction is only its part that way, and the figures that name no direction are of the mean.", "Branches are counted from the lowest at each wavevector.", "The phonons' mesh has 1,050 wavevectors, and a listed mode's share of the heat is that of all its equivalent wavevectors together. The modes nearest Γ also stand for the longer waves that the mesh misses, so their shares, and those of the lowest frequencies, depend on the mesh.", "Tunnelling between branches is in the conductivity, and is left out of the shares of the heat and of the medians.", "An element's sites are numbered in the order in which the structure lists them.", "Wavevectors q are in the reciprocal axes of the conventional cell.", "The remaining notes are on the crystal's structure and ground state.", "The gap in r²SCAN is typically 20 to 30% too narrow, by our tests."], "values": {"conductivity_W_per_m_K": 9.2, "conductivity_by_axis_W_per_m_K": {"a": 7.6, "b": 13, "c": 7.8}, "principal_conductivities_W_per_m_K": [6.4, 8.0, 13], "isotopically_pure_conductivity_W_per_m_K": 9.2, "conductivity_in_100_nm_grains_W_per_m_K": 6.0, "conductivity_by_axis_within_one_100_nm_grain_W_per_m_K": {"a": 4.6, "b": 9.0, "c": 4.6}, "frequency_below_which_heat_is_carried_in_100_nm_grains_cm-1": {"50%": 116, "90%": 265}, "percent_of_heat_by_the_lowest_three_branches_in_100_nm_grains": 58, "lattice_thermal_diffusivity_mm2_per_s": 4.7, "isochoric_heat_capacity_MJ_per_m3_K": 1.96, "heat_carriers": {"median_free_path_nm": 37, "median_speed_km_per_s": 3.7, "median_lifetime_ps": 8.8, "percent_of_heat_capacity_that_carries_half_the_heat": 1.4}, "heat_carriers_along_the_best_direction": {"median_speed_km_per_s": 2.8, "median_lifetime_ps": 7.1, "percent_of_heat_capacity_that_carries_half_the_heat": 1.4}, "heat_carriers_along_the_worst_direction": {"median_speed_km_per_s": 2.5, "median_lifetime_ps": 8.4, "percent_of_heat_capacity_that_carries_half_the_heat": 0.84}, "frequency_below_which_heat_is_carried_cm-1": {"50%": 88, "90%": 223}, "percent_of_heat_by_frequency_cm-1": {"0 to 50": 24, "50 to 100": 34, "100 to 150": 18, "150 to 200": 11, "200 to 250": 6, "250 to 300": 2, "300 to 350": 2, "over 350": 4}, "percent_of_heat_by_branch": {"1": 26, "2": 25, "3": 20, "4": 3, "5": 3, "6": 3, "7 to 27": 20}, "modes_that_carry_the_most_heat": [{"branch": 2, "at": "q = (1/5, 1/15, −1/7)", "equivalent_wavevectors": 4, "frequency_cm-1": 38, "speed_km_per_s": 4.3, "lifetime_ps": 120, "percent_of_heat": 3.9}, {"branch": 1, "at": "q = (1/5, 0, −1/7)", "equivalent_wavevectors": 2, "frequency_cm-1": 22, "speed_km_per_s": 3.9, "lifetime_ps": 180, "percent_of_heat": 2.6}, {"branch": 1, "at": "q = (0, 1/15, 0)", "equivalent_wavevectors": 2, "frequency_cm-1": 28, "speed_km_per_s": 4.4, "lifetime_ps": 120, "percent_of_heat": 2.4}, {"branch": 1, "at": "q = (1/5, 1/15, −1/7)", "equivalent_wavevectors": 4, "frequency_cm-1": 35, "speed_km_per_s": 4.1, "lifetime_ps": 76, "percent_of_heat": 2.3}, {"branch": 3, "at": "q = (1/5, 0, −1/7)", "equivalent_wavevectors": 2, "frequency_cm-1": 45, "speed_km_per_s": 7.4, "lifetime_ps": 38, "percent_of_heat": 2.0}, {"branch": 3, "at": "q = (0, 1/15, 0)", "equivalent_wavevectors": 2, "frequency_cm-1": 49, "speed_km_per_s": 7.9, "lifetime_ps": 27, "percent_of_heat": 1.8}, {"branch": 3, "at": "q = (1/5, 1/15, 0)", "equivalent_wavevectors": 4, "frequency_cm-1": 68, "speed_km_per_s": 7.2, "lifetime_ps": 16, "percent_of_heat": 1.5}, {"branch": 3, "at": "q = (0, 1/15, 1/7)", "equivalent_wavevectors": 4, "frequency_cm-1": 67, "speed_km_per_s": 7.1, "lifetime_ps": 15, "percent_of_heat": 1.4}], "heat_capacity_weighted_anharmonic_linewidth_percent_of_frequency": 0.98, "cubic_forces_at_classical_thermal_displacements_percent_of_harmonic": 15, "four_phonon_percent_of_heat_carrying_phonons_scattering": 10, "tunnelling_percent_of_conductivity": 2}, "structure": {"cell": {"a": 12.094, "b": 3.582, "c": 9.165, "beta": 127.75}, "sites": [["Sc", "4i", 0.2345, 0, 0.3511], ["Sc", "4i", 0.4386, 0, 0.1515], ["N", "4i", 0.3597, 0, 0.6346], ["S", "2a", 0, 0, 0], ["S", "4i", 0.1741, 0, 0.7803]], "relaxed_in": "r²SCAN", "starting_structure": "a calculated one from the Materials Project"}, "ground_state": {"method": "r²SCAN", "program": "dft", "energy_above_hull_meV_per_atom": 43, "magnetic_order": "none"}, "notes_on_the_results": {"notes": ["The direction of the lowest principal value lies 22° from the normal to b and c.", "The conductivity would be 14% higher without four-phonon scattering, and 2% lower in the relaxation-time approximation.", "Our own correction for the longest sound waves, which phono3py's mesh samples poorly, gives 11% of the conductivity.", "The grains' walls are taken to scatter every phonon. The conductivity in grains includes 0.19 W/(m K) of tunnelling, which was calculated again with the walls' scattering added to the modes' widths. The values by axis within one grain include tunnelling.", "By the fitted force constants, the lowest optical mode at Γ is 134 cm⁻¹, with 76% of its kinetic energy on S (74% on S2) and 21% on Sc (14% on Sc1); and the lowest mode of the waves that double the cell, at q = (0, 0, 1/2), is 71 cm⁻¹, moving the atoms mostly along a, with 51% of its kinetic energy on Sc (32% on Sc2 and 20% on Sc1) and 43% on S (24% on S2 and 19% on S1). A mode can be low because its atoms are heavy, so these shares needn't show which atom is held most loosely.", "A separate calculation of its harmonic spectrum, by frozen waves, found no imaginary mode at its own wavevectors."]}, "run_times": {"this_property": ["Drawing of randomly displaced supercells: 1 s on 4 vCPUs (Intel Xeon).", "r²SCAN single point, 88 runs: from 6 s (45 atoms, 2×2×2 k-mesh) to 21 s (45 atoms, 24 k-points) on 16 vCPUs, summing to 15 min.", "r²SCAN single point, 74 runs: from 10 s (27 atoms, 2×2×2 k-mesh) to 27 s (36 atoms, 12 k-points) on 4 vCPUs (AMD EPYC), summing to 25 min.", "r²SCAN DFPT permittivity and Born charges with their ground state (9 atoms, 108 k-points, further k-points of its own for the field's response): 16 s on 16 vCPUs (AMD EPYC).", "phono3py and FourPhonon, phonon Boltzmann transport with three-phonon scattering and randomly sampled four-phonon processes, after a fit of force constants to given forces (9 atoms, 1,050 three-phonon q-points): 5.7 min on 16 vCPUs (AMD EPYC).", "Together these used 7.3 vCPU-hours."]}}